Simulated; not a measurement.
{"formula": "Sc5Ru", "space_group": "C2/m", "property": "electric field gradients and quadrupole couplings", "method": {"name": "r²SCAN", "program": "dft", "known_error": "In our tests on 74 crystals, none a known magnet or with a U, 83 quadrupole couplings lay typically 10% from the measured ones, but small ones can be far off, and in four salts with nearly degenerate d orbitals Fe's Mössbauer splittings were mostly 1.6 to 3 times too large."}, "notes": ["The gradients are for atoms at rest. Vzz is the tensor's principal value of largest size. A coupling is the size of eQVzz/h, for the isotope's tabulated quadrupole moment Q (Stone, IAEA, INDC(NDS)-0833, 2021). A site's number counts its element's sites in the structure's order.", "The gradients are those of the magnetic state, whose order, uneven filling of the orbitals or slight distortion can give a site a gradient or an asymmetry that the structure's symmetry forbids. Where it makes a site's atoms differ, the largest is given. An NQR line leaves out the hyperfine field of that order, which would split it.", "The remaining notes are on the crystal's structure and ground state.", "r²SCAN can give a metal moments that are too large, or that the real one lacks, and can choose the wrong order."], "caution": "Some of these results are doubtful; see the notes after them.", "structure": {"cell": {"a": 11.196, "b": 3.312, "c": 7.728, "beta": 111.51}, "sites": [["Sc", "2a", 0, 0, 0], ["Sc", "4i", 0.3355, 0, 0.2106], ["Sc", "4i", 0.3651, 0, 0.6309], ["Ru", "2c", 0, 0, 0.5]], "relaxed_in": "r²SCAN", "starting_structure": "a calculated one from the Alexandria database"}, "values": {"sites": {"Sc1": {"Vzz_1e21_V_per_m2": 0.96, "asymmetry": 0.14, "Vzz_axis": "at 33° to its shortest bond (to Sc)", "isotope": "45Sc", "quadrupole_coupling_size_MHz": 5.1, "highest_NQR_line_MHz": 1.09}, "Sc2": {"Vzz_1e21_V_per_m2": -2.02, "asymmetry": 0.14, "Vzz_axis": "at 36° to its shortest bond (to Ru)", "isotope": "45Sc", "quadrupole_coupling_size_MHz": 10.7, "highest_NQR_line_MHz": 2.3}, "Sc3": {"Vzz_1e21_V_per_m2": 3.02, "asymmetry": 0.24, "Vzz_axis": "at 89° to its shortest bond (to Ru)", "isotope": "45Sc", "quadrupole_coupling_size_MHz": 16.0, "highest_NQR_line_MHz": 3.42}, "Ru": {"Vzz_1e21_V_per_m2": 5.69, "asymmetry": 0.72, "isotope": "101Ru", "quadrupole_coupling_size_MHz": 63.2, "highest_NQR_line_MHz": 17.5}}}, "ground_state": {"method": "r²SCAN", "program": "dft", "energy_above_hull_meV_per_atom": 33, "magnetic_order": "antiferromagnetic"}, "notes_on_the_results": {"notes": ["At Ru, a coarser mesh of k-points may change the gradient by up to a quarter, or by 0.04 × 10²¹ V/m² where it is small."]}, "run_times": {"this_property": ["r²SCAN single point with electric field gradients (12 atoms, 702 k-points, spin-polarised): 31 min on 32 vCPUs (AMD EPYC).", "r²SCAN single point with electric field gradients (12 atoms, 360 k-points, spin-polarised): 9.2 min on 16 vCPUs (AMD EPYC).", "Together these used 19 vCPU-hours."]}}